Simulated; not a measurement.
{"property": "binding energies and charge levels of a defect pair", "host": "wurtzite GaN", "formula": "GaN", "space_group": "P6_3mc", "defect": "Ca on a site of Ga next to Fe on a site of Ga", "symbol": "Ca_Ga–Fe_Ga", "method": "The defects' values and the gaps are calculated by DFT, and not measured. The main ones are the hybrid HSE06's, with r²SCAN's beside them where those were obtained. The program is the DFT code, a plane-wave PAW code, at 420 eV, with one mean-value k-point in each supercell. In every functional the cell is held at r²SCAN's lattice, and the host's sites and the distances between them are r²SCAN's. At each charge r²SCAN relaxed many starts in the small cell (sites, bonds made or broken, spins and random moves), and the best of those in the main cell. HSE06 then relaxed the best few at the charges that might be stable, with further starts where a carrier might settle on one atom. Charged cells have Kumagai and Oba's correction (Phys. Rev. B 89, 195205), by our own code, with the static permittivity. Band edges are the perfect crystal's in the same functional, a hybrid's from a coarse mesh plus r²SCAN's change to a fine one, and they aren't shifted to the measured gap. As a check of the size, r²SCAN's lowest structures were relaxed again in the large cell. There is no spin–orbit coupling, dispersion term or vibrational energy. Each run's spin is collinear and fixed. Open shells with no net spin were tried only on dangling bonds in a covalent crystal, or where some moments had turned over by themselves. Holes on separate anions were mostly tried only with parallel spins, so their net spin is undecided.", "known_error": "Against 60 measured levels of pairs, most of them in Si and none a deep one in an oxide, this method's HSE06 missed by 0.09 eV on average and by at most 0.42, so close levels or spins may be in the wrong order, and 14 of the 60 came out metastable or at or beyond a band's edge. Against 18 measured binding energies HSE06 missed by 0.21 eV on average and by at most 0.74, nearly always binding too strongly. Other functionals' values weren't checked against measurements. Levels in wide-gap oxides and nitrides are probably less sure, since they move with the share of exact exchange. The large cell moved about 95% of r²SCAN's levels and bindings by 0.09 eV or less, though it tends to move a layered host's further. Searching 61 defects again, with three times the random moves, found a lower state in HSE06 for 5 of them, by 0.2 to 0.5 eV, and at 7 of 183 stable charges.", "definitions": "The two parts are nearest neighbours of their kinds of site, and an interstitial lies beside its partner or on an atom beside it. A binding energy is the separate parts' energy less the pair's, so it's positive where they attract. At a fixed charge the parts share it in the cheapest way that their counted states allow, which may leave a hole (h⁺) or an electron (e⁻) to the crystal. At a given Fermi level each has its own stable charge, and electrons come and go at that level. A neutral defect is the lowest of its neutral state and its charged ones with their carriers given to the crystal, at the band's edge or self-trapped. Each charge has the lowest sites, shape and spin that were found for it, so a level may join states on unlike sites. Levels are thermodynamic. Stable charges, structures and unlabelled values are HSE06's. A level at or just beyond an edge is of a localised state, and may lie inside the real gap, above all where HSE06's is too narrow. Another functional's values are for the same charges, from its own valence band, and may lie outside its own gap. They're left out where no such state was obtained in it, or its lowest isn't counted. A state isn't counted if a carrier has over 30% of its weight spread on the far half of the atoms, so shallow, hydrogen-like levels are missing, and such a donor or acceptor shows as charged across the gap. Nor is one in which the host breaks down at an extreme charge, by joining its anions with more holes than the parts bring or by further atoms leaving their sites, though most that have a milder charge's shape do count, as do most pairs with v_O at +2. Such states weren't searched in full. A state's energy is its cell's less the perfect cell's, with its electrons exchanged at the valence band's top and no reservoir for its atoms. Its nearest atoms are in Å from its middle. An atom's moment is the spin in its share of the cell, which can be a neighbour's dangling bond's. A small v is a vacancy.", "notes_with_values_in_HSE06_unless_they_name_another_method": [], "band_gap_eV": {"HSE06": 3.2, "r2SCAN": 2.35}, "binding_energies": {"at_fixed_charge": [{"reaction": "Ca_Ga(+1) + Fe_Ga(0) → Ca_Ga–Fe_Ga(+1)", "binding_eV": {"HSE06": 0.44}}, {"reaction": "Ca_Ga(0) + Fe_Ga(0) → Ca_Ga–Fe_Ga(0)", "binding_eV": {"HSE06": 0.38, "r2SCAN": 0.7, "r2SCAN_in_the_large_cell": 0.68}}, {"reaction": "Ca_Ga(-1) + Fe_Ga(0) → Ca_Ga–Fe_Ga(-1)", "binding_eV": {"HSE06": 0.11, "r2SCAN": 0.13, "r2SCAN_in_the_large_cell": 0.13}}], "by_fermi_level_in_HSE06": [{"fermi_level": "the valence band's top", "reaction": "Ca_Ga(+1) + Fe_Ga(0) → Ca_Ga–Fe_Ga(+1)", "binding_eV": {"HSE06": 0.44}}, {"fermi_level": "mid-gap", "reaction": "Ca_Ga(-1) + Fe_Ga(0) → Ca_Ga–Fe_Ga(-1)", "binding_eV": {"HSE06": 0.11}}, {"fermi_level": "the conduction band's bottom", "reaction": "Ca_Ga(-1) + Fe_Ga(-1) → Ca_Ga–Fe_Ga(-1) + e⁻", "binding_eV": {"HSE06": -0.33}}], "between_neutral_defects_in_HSE06": {"binding_eV": {"HSE06": 0.38}, "with_their_carriers_in_the_crystal": []}}, "stable_charges_in_HSE06": [1, 0, -1], "charge_transition_levels": [{"transition": "(+1/0)", "above_valence_band_eV": {"HSE06": 0.08, "r2SCAN": 0.02, "r2SCAN_in_the_large_cell": 0.01}, "below_conduction_band_in_HSE06_eV": 3.11}, {"transition": "(0/-1)", "above_valence_band_eV": {"HSE06": 0.76, "r2SCAN": 0.72, "r2SCAN_in_the_large_cell": 0.71}, "below_conduction_band_in_HSE06_eV": 2.44}], "parts_alone": {"Ca_Ga": {"stable_charges_in_HSE06": [1, 0, -1], "charge_transition_levels": [{"transition": "(+1/0)", "above_valence_band_eV": {"HSE06": 0.03}, "below_conduction_band_in_HSE06_eV": 3.17}, {"transition": "(0/-1)", "above_valence_band_eV": {"HSE06": 0.49, "r2SCAN": 0.16, "r2SCAN_in_the_large_cell": 0.16}, "below_conduction_band_in_HSE06_eV": 2.71}]}, "Fe_Ga": {"stable_charges_in_HSE06": [0, -1], "charge_transition_levels": [{"transition": "(0/-1)", "above_valence_band_eV": {"HSE06": 2.75, "r2SCAN": 2.51, "r2SCAN_in_the_large_cell": 2.51}, "below_conduction_band_in_HSE06_eV": 0.45}]}}, "states": [{"method": "HSE06", "charge": 3, "stable_for_fermi_levels_eV": null, "net_spin_μB": 3, "structure": "One Fe lies on a 4-fold site of Ga, with 4 N at 1.69 to 1.79 Å. One Ca lies on a 4-fold site of Ga, with 4 N at 2.19 to 2.30 Å. Those two atoms are 3.23 Å apart. Its largest moments, in μB, are 2.05 on Fe and 0.75 on N.", "energy_eV": {"HSE06": 1274.328}, "of_which_Kumagai_Oba_correction_eV": 1.491}, {"method": "HSE06", "charge": 2, "stable_for_fermi_levels_eV": null, "net_spin_μB": 4, "structure": "One Fe lies on a 4-fold site of Ga, with 4 N at 1.74 to 1.87 Å. One Ca lies on a 4-fold site of Ga, with 4 N at 2.20 to 2.30 Å. Those two atoms are 3.24 Å apart. Its largest moments, in μB, are 3.02 on Fe, 0.75 on N and -0.12 on N.", "energy_eV": {"HSE06": 1273.761}, "of_which_Kumagai_Oba_correction_eV": 0.685}, {"method": "HSE06", "charge": 1, "stable_for_fermi_levels_eV": [0.0, 0.08], "net_spin_μB": 5, "structure": "One Fe lies on a 4-fold site of Ga, with 4 N at 1.82 to 1.94 Å. One Ca lies on a 4-fold site of Ga, with 4 N at 2.20 to 2.31 Å. Those two atoms are 3.20 Å apart. Its largest moments, in μB, are 3.65 on Fe, 0.75 on N and 0.12 on N.", "energy_eV": {"HSE06": 1273.481}, "of_which_Kumagai_Oba_correction_eV": 0.19, "nearest_atoms": ["Fe -0.78 -0.45 -1.32", "Ca 0.78 0.45 1.32", "N -1.04 -0.59 0.48", "N -2.33 0.51 -1.90", "N -0.72 -2.27 -1.90", "N 0.83 0.48 -1.89", "N 2.62 -0.53 0.61", "N 0.85 2.53 0.61", "N 0.85 0.49 3.63"], "next_state_found": {"method": "HSE06", "higher_by_eV": {"HSE06": 0.1}, "net_spin_μB": 3, "structure": "One Fe lies on a 4-fold site of Ga, with 4 N at 1.73 to 1.87 Å. One Ca lies on a 4-fold site of Ga, with 4 N at 2.21 to 2.30 Å. Those two atoms are 3.18 Å apart. Its largest moments, in μB, are 3.01 on Fe and -0.11 on N."}}, {"method": "HSE06", "charge": 0, "stable_for_fermi_levels_eV": [0.08, 0.76], "net_spin_μB": 4, "structure": "One Fe lies on a 4-fold site of Ga, with 4 N at 1.82 to 1.95 Å. One Ca lies on a 4-fold site of Ga, with 4 N at 2.21 to 2.28 Å. Those two atoms are 3.14 Å apart. Its largest moments, in μB, are 3.68 on Fe, 0.13 on N, -0.12 on N and 0.10 on N.", "energy_eV": {"HSE06": 1273.563}, "of_which_Kumagai_Oba_correction_eV": 0, "nearest_atoms": ["Fe -0.79 -0.45 -1.28", "Ca 0.79 0.45 1.28", "N -1.07 -0.61 0.51", "N -2.35 0.51 -1.86", "N -0.73 -2.28 -1.86", "N 0.83 0.48 -1.83", "N 2.65 -0.55 0.64", "N 0.85 2.57 0.64", "N 0.84 0.49 3.51"], "next_state_found": {"method": "HSE06", "higher_by_eV": {"HSE06": 0.09}, "net_spin_μB": 4, "structure": "One Fe lies on a 4-fold site of Ga, with 4 N at 1.82 to 1.95 Å. One Ca lies on a 4-fold site of Ga, with 4 N at 2.21 to 2.30 Å. Those two atoms are 3.23 Å apart. Its largest moments, in μB, are 3.71 on Fe, 0.17 on N, 0.17 on N and -0.15 on N."}}, {"method": "HSE06", "charge": -1, "stable_for_fermi_levels_eV": [0.76, 3.2], "net_spin_μB": 5, "structure": "One Ca lies on a 4-fold site of Ga, with 4 N at 2.22 to 2.24 Å. One Fe lies on a 4-fold site of Ga, with 4 N at 1.89 to 2.00 Å. Those two atoms are 3.17 Å apart. Its largest moments, in μB, are 4.09 on Fe, 0.24 on N, 0.15 on N, 0.15 on N and 0.14 on N.", "energy_eV": {"HSE06": 1274.322}, "of_which_Kumagai_Oba_correction_eV": 0.11, "nearest_atoms": ["Ca 0.81 -0.47 1.28", "Fe -0.81 0.47 -1.28", "N -1.03 0.59 0.60", "N -0.77 2.33 -1.91", "N -2.41 -0.50 -1.91", "N 0.86 -0.49 -1.83", "N 2.66 0.57 0.62", "N 0.83 -2.58 0.63", "N 0.82 -0.48 3.52"], "next_state_found": {"method": "HSE06", "higher_by_eV": {"HSE06": 0.02}, "net_spin_μB": 5, "structure": "One Ca lies on a 4-fold site of Ga, with 4 N at 2.22 to 2.25 Å. One Fe lies on a 4-fold site of Ga, with 4 N at 1.89 to 1.98 Å. Those two atoms are 3.23 Å apart. Its largest moments, in μB, are 4.09 on Fe, 0.23 on N, 0.15 on N, 0.15 on N and 0.15 on N."}}, {"method": "HSE06", "charge": -2, "stable_for_fermi_levels_eV": null, "net_spin_μB": 4, "structure": "One Fe lies on a 4-fold site of Ga, with 4 N at 1.96 to 2.07 Å. One Ca lies on a 4-fold site of Ga, with 4 N at 2.22 to 2.23 Å. Those two atoms are 3.16 Å apart. Its largest moments, in μB, are 3.59 on Fe.", "energy_eV": {"HSE06": 1277.571}, "of_which_Kumagai_Oba_correction_eV": 0.569}], "search": {"charges_tried": [-3, -2, -1, 0, 1, 2, 3, 4, 5], "r2SCAN_relaxations_in_the_small_cell": 457, "r2SCAN_relaxations_in_the_main_cell": 46, "HSE06_relaxations": 32}, "host_crystal": {"lattice": "relaxed in r²SCAN", "primitive_cell_Å": ["3.1830 0.0000 0.0000", "-1.5915 2.7566 0.0000", "0.0000 0.0000 5.1833"], "atoms_Å": ["Ga 0.0000 1.8377 0.0001", "Ga 1.5915 0.9189 2.5917", "N 0.0000 1.8377 1.9530", "N 1.5915 0.9189 4.5447"], "static_permittivity_in_r2SCAN_xx_yy_zz": [9.6, 9.6, 10.6], "supercells": {"small": {"atoms": 72, "nearest_image_Å": 9.9}, "main": {"atoms": 156, "nearest_image_Å": 12.6, "matrix": [[3, -1, 1], [-2, -3, 2], [1, -2, -2]], "k_point": [0.23, 0.27, 0.25]}, "large": {"atoms": 312, "nearest_image_Å": 16.4}}}, "run_times": ["search of many r²SCAN relaxations, four at a time, in the small cell, 12 runs (72 atoms): 755 to 2,715 s each on 16 vCPUs (AMD EPYC).", "r²SCAN relaxation, in the main cell, 51 runs: 49 to 733 s each on 8 vCPUs (AMD EPYC, Intel Xeon).", "HSE06 band edges, in the primitive cell (4 atoms): 11 s on 32 vCPUs (AMD EPYC).", "r²SCAN band edges, in the primitive cell, 2 runs (4 atoms): 6 to 9 s each on 32 vCPUs (AMD EPYC).", "HSE06 relaxation, in the main cell, 33 runs: 6 to 30 s each on one H100.", "r²SCAN relaxation, in the large cell: 58 s on 32 vCPUs (AMD EPYC).", "r²SCAN relaxation, in the large cell, 4 runs: 9 to 12 s each on one H100."]}